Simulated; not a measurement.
{"formula": "C9H14N2O2", "space_group": "P-1", "property": "band gap", "method": {"name": "HSE06, without phonons or spin–orbit coupling, but for the values that name the coupling", "program": "dft", "known_error": "In our tests on crystals of molecules or rare-gas atoms, HSE06's gap was 2 to 4.6 eV narrower than our G₀W₀'s and 3.8 narrower than one measured band gap, though 0.3 above one edge of absorption."}, "notes": ["Coordinates of k are in the reciprocal axes of the conventional cell."], "structure": {"cell": {"a": 5.69, "b": 7.818, "c": 9.963, "alpha": 78.96, "beta": 89.28, "gamma": 82.06}, "sites": [["C", "2i", 0.0042, 0.3084, 0.2861], ["C", "2i", 0.0303, 0.1774, 0.7959], ["C", "2i", 0.0751, 0.6294, 0.2326], ["C", "2i", 0.1144, 0.4992, 0.7434], ["C", "2i", 0.2222, 0.1287, 0.9072], ["C", "2i", 0.2348, 0.5769, 0.118], ["C", "2i", 0.2402, 0.5831, 0.3587], ["C", "2i", 0.2736, 0.3094, 0.2833], ["C", "2i", 0.4162, 0.1285, 0.3114], ["H", "2i", 0.0432, 0.7597, 0.6133], ["H", "2i", 0.0446, 0.762, 0.7917], ["H", "2i", 0.1001, 0.1446, 0.6997], ["H", "2i", 0.1144, 0.9002, 0.1758], ["H", "2i", 0.1605, 0.1763, 0.9994], ["H", "2i", 0.2247, 0.4681, 0.6585], ["H", "2i", 0.2274, 0.4735, 0.8346], ["H", "2i", 0.2671, -0.0139, 0.9346], ["H", "2i", 0.3843, 0.1842, 0.8749], ["H", "2i", 0.3599, 0.0522, 0.4066], ["H", "2i", 0.3868, 0.0591, 0.2294], ["H", "2i", 0.3945, 0.8635, 0.6819], ["H", "2i", 0.4647, 0.3604, 0.0904], ["H", "2i", 0.4651, 0.3657, 0.4552], ["O", "2i", 0.2769, 0.6804, 0.0131], ["O", "2i", 0.2885, 0.6925, 0.4249], ["N", "2i", 0.3274, 0.4064, 0.1479], ["N", "2i", 0.3281, 0.4115, 0.3853]], "relaxed_in": "r²SCAN+rVV10", "starting_structure": "a measured one from the Crystallography Open Database"}, "values": {"band_gap_eV": 5.93, "gap_type": "indirect", "valence_top_at": "zone-boundary point k = (0.5, 0, 0)", "conduction_bottom_at": "zone-boundary point k = (0, 0, 0.5)", "least_direct_gap_eV": 6.0, "least_direct_gap_at": "zone-boundary point k = (0, 0.5, 0)", "band_gap_with_spin_orbit_eV": 5.93}, "ground_state": {"method": "r²SCAN+rVV10", "program": "dft", "energy_above_hull_meV_per_atom": 102, "band_gap_eV": 4.67, "magnetic_order": "none"}, "notes_on_the_results": {"notes": ["Spin–orbit coupling doesn't change the gap in r²SCAN on this structure, and so is taken not to change HSE06's."]}, "run_times": {"this_property": ["HSE06 single point with band energies (54 atoms, 12 k-points, bands at 6 k-points): 19 s on 16 vCPUs (AMD EPYC).", "r²SCAN single point, 2 runs (54 atoms): 6 s (24 k-points) and 13 s (96 k-points) on 16 vCPUs (AMD EPYC).", "r²SCAN single point with band energies, 2 runs (54 atoms, 24 k-points): 13 s (bands at 125 k-points) and 22 s (bands at 81 k-points) on 16 vCPUs (AMD EPYC).", "r²SCAN+SOC single point with band energies (54 atoms, 24 k-points, with a search for the band edges over many further k-points): 23 s on 16 vCPUs (AMD EPYC).", "Together these used 26 vCPU-minutes.", "Of these, the runs added for a study of the band edges with spin–orbit coupling (methods run: r²SCAN, r²SCAN+SOC) used 21 vCPU-minutes.", "A calculation may also rest on runs that weren't added for it."]}}